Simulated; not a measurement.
{"formula": "BiPoO4", "space_group": "Cc", "property": "relaxed structure and formation energy", "method": {"name": "r²SCAN", "program": "dft", "known_error": "On oxides and halides in our tests, it missed measured formation enthalpies by 0.07 eV per atom and volumes by 1% on average."}, "notes": ["A learned potential took the relaxation's first steps, and DFT finished it. No distortion of lower symmetry was looked for, except any that an order of spins or orbitals brings, so the crystal may be unstable against one.", "The values with spin–orbit coupling rest on a further run, with no atom moved. All the others leave it out. In our tests on four compounds of Pb, formation energies lay 0.12 eV per atom below measured enthalpies on average without the coupling, and 0.03 below with it.", "The hull is built from a list of measured and predicted phases of these elements, in the same method. Most of those were relaxed by a learned potential and then loosely by DFT, which in a few left the potential's cell as it was.", "Without spin–orbit coupling, which lowers free atoms of Tl, Pb, Bi and Po, the cohesive energy is too high.", "The density takes Po's mass number as 209.", "A label such as Bi1 counts that element's sites, in the structure's order.", "Nearly all the compounds of Po from which the hull is built are copies of like elements' compounds, so a missing competing phase is likelier than usual.", "Polonium has no stable isotope, so this crystal is radioactive."], "caution": "Some of these results are doubtful; see the notes after them.", "values": {"formation_energy_eV_per_atom": -1.064, "energy_above_hull_meV_per_atom": 31, "cohesive_energy_eV_per_atom": 3.7, "band_gap_eV": 1.22, "gap_is_direct": false, "least_direct_gap_eV": 1.33, "density_g_per_cm3": 8.99, "volume_Å3_per_atom": 14.84, "magnetic_order": "none", "formation_energy_with_spin_orbit_eV_per_atom": -0.868, "band_gap_with_spin_orbit_eV": 1.18, "least_direct_gap_with_spin_orbit_eV": 1.29, "dimensions_of_bonding": 3, "is_polar": true, "nearest_neighbours_Å": {"Po–O": 2.03, "Bi–O": 2.19}, "neighbours": {"Bi1": "8 O at 2.30 to 2.72 Å", "Bi2": "6 O (5 at 2.19 to 2.40 and 1 at 2.88 Å) [1 more O at 3.22 Å]", "Po1": "6 O at 2.04 to 2.09 Å [PoO₆ octahedron, angles 84 to 96°]", "Po2": "5 O at 2.03 to 2.45 Å", "O1, O4 and O5": "1 Po at 2.03 to 2.08 Å and 2 Bi at 2.19 to 2.40 Å", "O2": "1 Po at 2.04 Å and 2 Bi at 2.23 and 2.61 Å", "O3": "2 Po at 2.07 and 2.29 Å (132° apart) and 2 Bi at 2.72 and 2.88 Å", "O6": "1 Po at 2.04 Å and 2 Bi at 2.34 and 2.60 Å", "O7": "2 Po at 2.09 and 2.15 Å (129° apart) and 1 Bi at 2.71 Å", "O8": "2 Po at 2.06 and 2.45 Å and 1 Bi at 2.33 Å"}, "shortest_distances_of_other_pairs_Å": {"Bi–Po": 3.44, "Bi–Bi": 3.82, "Po–Po": 3.83}, "lowest_mixture_of_other_formulas": [{"formula": "BiO2", "space_group": "C2/c", "share_of_atoms": 0.5, "formation_energy_eV_per_atom": -1.1, "structure_is_from": "the Materials Project"}, {"formula": "PoO2", "space_group": "Pbca", "share_of_atoms": 0.5, "formation_energy_eV_per_atom": -1.09, "structure_is_by_analogy": true}], "energy_above_that_mixture_meV_per_atom": 31}, "structure": {"cell": {"a": 12.961, "b": 5.666, "c": 10.824, "beta": 116.37}, "sites": [["Bi", "4a", 0, 0.0266, 0], ["Bi", "4a", 0.2303, 0.4551, 0.6078], ["Po", "4a", 0.0007, 0.494, 0.2442], ["Po", "4a", 0.2677, 0.0665, 0.8683], ["O", "4a", 0.0756, 0.2753, 0.4121], ["O", "4a", 0.1113, 0.36, 0.1747], ["O", "4a", 0.1108, 0.2489, 0.8703], ["O", "4a", 0.177, 0.1138, 0.6557], ["O", "4a", 0.3226, 0.3875, 0.8392], ["O", "4a", 0.3896, 0.2508, 0.6143], ["O", "4a", 0.3894, 0.1216, 0.3207], ["O", "4a", 0.424, 0.223, 0.0803]], "relaxed_in": "r²SCAN", "before_relaxation": {"source": "a guess, made by putting other elements into another crystal's structure, with its cell estimated from like compounds, by learned potentials and a fit to DFT's volumes", "space_group": "Cc", "cell": {"a": 13.008, "b": 5.706, "c": 10.673, "beta": 115.59}, "sites": [["Bi", "4a", 0, 0.0299, 0], ["Bi", "4a", 0.2289, 0.4457, 0.6052], ["Po", "4a", 0.0013, 0.4938, 0.2446], ["Po", "4a", 0.2692, 0.0685, 0.8743], ["O", "4a", 0.0775, 0.2661, 0.4109], ["O", "4a", 0.1085, 0.3624, 0.1659], ["O", "4a", 0.1122, 0.2553, 0.8775], ["O", "4a", 0.1765, 0.1093, 0.658], ["O", "4a", 0.3225, 0.3867, 0.8371], ["O", "4a", 0.3898, 0.2455, 0.6084], ["O", "4a", 0.3923, 0.1188, 0.3287], ["O", "4a", 0.4219, 0.2322, 0.0825]]}}, "notes_on_the_results": {"notes": ["Through its 8 O, Bi1 shares edges with 2 Bi and 3 Po, and corners with 2 Bi and 5 Po. Through its 6 O, Bi2 shares edges with 2 Bi and 2 Po, and corners with 2 Bi (Bi–O–Bi 114 to 129°) and 3 Po. Through its 6 O, Po1 shares edges with 3 Bi, and corners with 4 Bi and 3 Po (Po–O–Po 117 to 132°). Through its 5 O, Po2 shares edges with 2 Bi, and corners with 4 Bi and 3 Po (Po–O–Po 117 to 132°).", "The formation energy is relative to rhombohedral Bi, simple cubic Po and O₂ molecules.", "The PoO₂ in the mixture lies 73 meV per atom below a measured form, which is in space group Fm-3m (COD 1534201).", "Another structure of this formula, one built by analogy with a form of BiTeO₄, in space group C2, lies 1 meV per atom below the crystal, which counts as a tie, and has nearly the same volume.", "The relaxed crystal is itself among the listed phases, one built by analogy with a form of BiTeO₄.", "No moments survive from a start with parallel spins.", "The band gap is indirect, from the zone-boundary point k = (0.5, 0.5, −0.5) to the zone-boundary point k = (1, 0, 0). The least direct gap lies at the zone-boundary point k = (1, 0, 0). Here k is in the reciprocal axes of the conventional cell.", "Spin–orbit coupling changes the gap by at most a third, and on average narrows the direct gaps by under a third of the least one, so the bands are taken not to be inverted by it.", "Spin–orbit coupling narrows the gap in r²SCAN little, if at all. In our tests on such compounds of Pb, Bi or Po, that gap was typically 20 to 30% narrower than HSE06's, which may itself be too wide."]}, "run_times": {"relaxation_and_ground_state": ["The learned potential PET-MAD, first guess at the structure, which DFT may not use (24 atoms): 21 s on 4 vCPUs (AMD EPYC).", "r²SCAN single point, 2 runs (24 atoms): 37 s (30 k-points, spin-polarised) and 45 s (120 k-points) on 16 vCPUs (Intel Xeon).", "r²SCAN single point (24 atoms, 24 k-points): 32 s on 4 vCPUs (Intel Xeon).", "r²SCAN relaxation (24 atoms, 30 k-points, 12 steps): 2.4 min on 16 vCPUs (Intel Xeon).", "r²SCAN single point with band energies (24 atoms, 30 k-points, bands at 78 k-points): 75 s on 16 vCPUs (Intel Xeon).", "r²SCAN single point with band energies (24 atoms, 30 k-points, bands at 12 k-points): 88 s on 4 vCPUs (Intel Xeon).", "r²SCAN+SOC single point with band energies, 2 runs (24 atoms, 24 k-points): 2.0 min (bands at 9 k-points) and 26 min (with a search for the band edges over many further k-points) on 16 vCPUs (Intel Xeon).", "Together these used 9.0 vCPU-hours."]}}